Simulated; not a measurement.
{"formula": "CuIrTaO6", "space_group": "Pc", "property": "magnetic ground state among collinear orders", "method": {"name": "r²SCAN+U (U = 3 eV on Cu)", "program": "dft", "known_error": "It can choose the wrong order, or give one to a crystal that really has none, and on three antiferromagnets of divalent Cu in our tests, r²SCAN with a U made the strongest coupling 1.3 to 1.9 times the measured one. Its competing phases and elements may have used any of our builds. Put on one zero, their energies agreed within 0.13 meV per atom in nine of ten, but about one magnetic run in fifty ended in another state."}, "notes": ["The moments are spins alone, and a site's is that within a sphere whose radius is about 0.4 of its atom's shortest bond. That holds only a third to three quarters of a 4d or 5d ion's spin.", "A label such as O5 counts that element's sites, in the structure's order.", "The values with spin–orbit coupling rest on a further run, with no atom moved and the spins started along c. All the others leave it out.", "The magnetic orders were compared without spin–orbit coupling, which is strong on Ir, and can change which is lowest.", "Where Cu is beyond divalent, the gap and the moments can be false: r²SCAN with a U gave both to LaCuO₃, whose films are paramagnetic metals (Wang et al., arXiv:2504.07369, 2025).", "With a U, an order of the d orbitals can distort a crystal far more than it really does."], "caution": "Some of these results are doubtful; see the notes after them.", "values": {"magnetic_order": "antiferromagnetic", "kind_of_order_is_decided_in_this_method": true, "net_moment_μB_per_formula_unit": 0.0, "site_moments_μB": {"Cu": [0.71, -0.71], "Ir": [0.7, -0.7], "O5": [0.12, -0.12], "O3": [0.03, -0.03], "O6": [0.11, -0.11], "O1": [0.12, -0.12], "O4": [0.21, -0.21]}, "with_spin_orbit": {"sizes_of_spin_moments_μB": {"Cu": 0.71, "Ir": 0.63, "O": {"from": 0.0, "to": 0.19}}}, "without_it_on_the_same_k_points": {"sizes_of_spin_moments_μB": {"Cu": 0.71, "Ir": 0.7, "O": {"from": 0.01, "to": 0.21}}}, "list_of_orders": [{"order": "spins opposed in none of the Cu–Ir pairs at 3.13 Å, half at 3.60 Å, all of the Cu–Cu pairs at 4.60 Å and all of the Cu–Ir pairs at 6.18 Å", "energy_meV_per_magnetic_atom": -6.1}, {"order": "spins opposed in none of the Cu–Ir pairs at 3.13 Å, half at 3.60 Å, half of the Cu–Cu pairs at 4.60 Å and none of the Cu–Ir pairs at 6.18 Å", "energy_meV_per_magnetic_atom": -4.6}, {"order": "the ground state's order (spins opposed in none of the Cu–Ir pairs at 3.13 Å, half at 3.60 Å, half of the Cu–Cu pairs at 4.60 Å and all of the Cu–Ir pairs at 6.18 Å)", "energy_meV_per_magnetic_atom": -2.5}, {"order": "parallel spins", "energy_meV_per_magnetic_atom": 0}, {"order": "spins opposed in all of the Cu–Ir pairs at 3.13 Å, none at 3.60 Å, none of the Cu–Cu pairs at 4.60 Å and all of the Cu–Ir pairs at 6.18 Å", "energy_meV_per_magnetic_atom": 0.5}, {"order": "Cu opposed to Ir (spins opposed in all of the Cu–Ir pairs at 3.13 Å, all at 3.60 Å, none of the Cu–Cu pairs at 4.60 Å and all of the Cu–Ir pairs at 6.18 Å)", "energy_meV_per_magnetic_atom": 37}]}, "structure": {"cell": {"a": 4.602, "b": 4.609, "c": 10.313, "beta": 115.5}, "sites": [["Cu", "2a", 0, 0.2477, 0], ["Ir", "2a", 0.3329, 0.2399, 0.3361], ["Ta", "2a", 0.6658, 0.2591, 0.6651], ["O", "2a", 0.0334, 0.056, 0.8288], ["O", "2a", 0.305, 0.4476, 0.5024], ["O", "2a", 0.3841, 0.0323, 0.1824], ["O", "2a", 0.608, 0.4758, 0.82], ["O", "2a", 0.6988, 0.0553, 0.5026], ["O", "2a", 0.9761, 0.4315, 0.174]], "relaxed_in": "r²SCAN+U (U = 3 eV on Cu)", "starting_structure": "a calculated one from the Alexandria database"}, "ground_state": {"method": "r²SCAN+U", "program": "dft", "energy_above_hull_meV_per_atom": 71}, "notes_on_the_results": {"notes": ["By their coarse meshes of k-points, the list's energies can be several meV off.", "The crystal's relaxation began in space group P4_2nm with 18 atoms in the primitive cell, and didn't keep that symmetry.", "Spins are parallel out to 3.13 Å, and opposed in all of the Cu–Ir pairs at 3.53 Å and in none at 3.59 Å. The spins form (1 0 −2) layers 1.4 to 2.7 Å apart, two up and two down. In the usual tetragonal axes of the undistorted crystal, they are (101) layers.", "This is the lowest state found from 16 collinear starts. The list's distances and energies, per Cu or Ir atom, are from rougher runs with fewer k-points, on the structure relaxed from parallel spins. With the two compared states relaxed and with the full k-points, this state lies 10.6 meV per Cu or Ir atom below parallel spins. The order that is lowest in the list ends 3.6 meV per Cu or Ir atom above this one. The list leaves out further states, from +2.3 up.", "The electrons with a U may settle in several states, and this is the lowest that a search found in this cell. The orbitals with a U have less symmetry than the starting structure, and the atoms were free to follow.", "The ground state's band edges weren't searched for again with spin–orbit coupling, so its gap with that may be too wide.", "The crystal has moments on Ir, which has no U, and in our tests on such compounds the gap in r²SCAN+U was typically a third of HSE06's."]}}